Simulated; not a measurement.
{"formula": "K2Co3V2O8(OH)2", "space_group": "C2/m", "property": "phonon spectrum", "method": {"name": "harmonic phonons by finite displacements in r²SCAN+U", "program": "The DFT code for the forces and phonopy 4.13 for the interpolation, with our own scripts for the force constants and sums", "known_error": "In our tests of r²SCAN on magnetic insulators, mostly with a U, the highest optical frequency at Γ, without any longitudinal shift, was typically 1% from the measured one and at worst 35% (17 crystals), and the entropy, which lacks the spins' part, up to 22% too low (4)."}, "notes": ["The force constants are from frozen waves at 8 distinct wavevectors, on a superlattice that is at least 10 Å across.", "Its magnetic state has less symmetry than its space group, as has any distortion that comes with it, which can split modes, and where it makes two kinds of one named point, the softer is listed.", "The LO–TO splitting is from Born charges and ε∞ found by perturbation theory with PBEsol+U, on the crystal as relaxed in PBEsol+U, with a U of 3.32 eV on Co and 2.4 eV on V, so the longitudinal modes and the highest frequency are less sure than the rest.", "The optical frequencies at Γ are without the shift of the longitudinal modes.", "The sums over the modes are given whether or not the crystal survives to each temperature, and leave out anharmonicity, thermal expansion and the spins' part.", "An instability between the calculated wavevectors could be missed, as could a weak one to a uniform strain.", "The Debye temperature is that of a Debye spectrum with the same mean frequency, and can lie far from the usual one, which rests on the sound waves.", "The dispersion's lines are in the reciprocal axes of the conventional cell, and run from Γ up to the wave that doubles the primitive cell. A point with * is interpolated, which is least sure for the lowest branches, and can make a real mode imaginary. At ζ = 0 the longitudinal modes have their shift for that direction. The moments make some equivalent directions unlike. Each line is only one of those, and its indices don't say which.", "Wavevectors q are in the reciprocal axes of the conventional cell.", "The remaining notes are on the crystal's structure and ground state.", "In our tests on oxides, the gap in r²SCAN with a U missed measured ones by 0.5 eV on average, and was about as often too wide as too narrow.", "r²SCAN+U can choose the wrong magnetic order, or give one to a crystal that really has none."], "caution": "Some of these results are doubtful; see the notes after them.", "values": {"has_imaginary_modes": false, "highest_frequency_cm-1": 3601, "optical_frequencies_at_gamma_cm-1": [83, 102, 111, 112, 115, 124, 144, 156, 163, 166, 167, 178, 178, 197, 200, 204, 212, 229, 230, 238, 262, 264, 266, 308, 314, 331, 336, 365, 369, 372, 374, 377, 397, 401, 403, 416, 422, 427, 460, 461, 728, 736, 749, 754, 791, 808, 847, 850, 859, 881, 921, 924, 3563, 3563], "highest_longitudinal_frequency_at_gamma_cm-1": 3600, "frequencies_at_zone_boundary_cm-1": {"q = (1, 0, 0)": [38, 40, 71, 81, 89, 109, 117, 120, 136, 142, 148, 156, 166, 170, 173, 188, 194, 199, 212, 224, 228, 234, 245, 262, 264, 267, 308, 314, 338, 344, 360, 366, 367, 372, 377, 398, 401, 402, 416, 425, 431, 460, 469, 727, 736, 750, 755, 808, 810, 845, 851, 877, 921, 922, 935, 3563, 3588], "q = (0, 0, 1/2)": [71, 74, 81, 110, 113, 117, 120, 129, 136, 150, 151, 159, 166, 168, 191, 192, 199, 200, 201, 208, 212, 225, 238, 246, 257, 272, 282, 324, 326, 327, 349, 372, 373, 376, 389, 400, 407, 413, 420, 431, 446, 455, 463, 737, 749, 755, 787, 803, 832, 840, 851, 864, 869, 925, 941, 3561, 3564], "q = (1/2, 1/2, 0)": [72, 76, 87, 94, 103, 110, 113, 122, 137, 141, 154, 156, 162, 181, 187, 190, 196, 199, 204, 220, 224, 233, 245, 253, 255, 288, 290, 332, 348, 352, 354, 357, 371, 377, 389, 394, 402, 410, 411, 416, 441, 445, 455, 728, 735, 769, 786, 799, 827, 851, 858, 878, 882, 921, 923, 3564, 3565], "q = (1, 0, 1/2)": [72, 103, 103, 105, 106, 115, 123, 124, 136, 140, 158, 163, 164, 170, 182, 193, 200, 201, 202, 209, 219, 224, 239, 243, 257, 272, 283, 323, 325, 326, 347, 367, 375, 382, 390, 390, 413, 413, 418, 424, 439, 446, 464, 736, 749, 764, 796, 799, 834, 839, 853, 868, 871, 928, 936, 3564, 3566], "q = (1/2, 1/2, 1/2)": [97, 101, 103, 109, 118, 120, 133, 136, 138, 142, 144, 154, 163, 180, 180, 187, 188, 204, 217, 221, 225, 228, 246, 252, 256, 272, 279, 315, 337, 345, 355, 356, 365, 370, 398, 398, 402, 404, 411, 425, 435, 439, 469, 738, 769, 782, 788, 798, 810, 852, 855, 862, 867, 925, 936, 3562, 3564]}, "dispersion_cm-1": {"(ζ, 0, 0)": {"ζ = 0": [0, 0, 0, 83, 102, 112, 112, 115, 124, 144, 158, 163, 166, 168, 178, 178, 197, 204, 212, 224, 230, 237, 238, 263, 264, 266, 308, 314, 334, 336, 365, 369, 372, 376, 377, 397, 401, 404, 416, 422, 427, 460, 467, 728, 737, 749, 755, 807, 808, 847, 850, 881, 919, 924, 930, 3563, 3602], "ζ = 1/2*": [26, 26, 52, 77, 97, 107, 116, 117, 135, 145, 151, 160, 166, 167, 178, 183, 195, 202, 212, 225, 230, 232, 243, 263, 264, 267, 308, 314, 336, 340, 363, 366, 371, 373, 378, 398, 401, 403, 416, 423, 429, 460, 468, 727, 736, 750, 755, 807, 809, 846, 851, 879, 920, 923, 932, 3562, 3595], "ζ = 1": [38, 40, 71, 81, 89, 109, 117, 120, 136, 142, 148, 156, 166, 170, 173, 188, 194, 199, 212, 224, 228, 234, 245, 262, 264, 267, 308, 314, 338, 344, 360, 366, 367, 372, 377, 398, 401, 402, 416, 425, 431, 460, 469, 727, 736, 750, 755, 808, 810, 845, 851, 877, 921, 922, 935, 3563, 3588]}, "(0, ζ, 0)": {"ζ = 0": [0, 0, 0, 94, 102, 111, 112, 115, 124, 144, 156, 163, 166, 168, 178, 190, 197, 200, 204, 212, 229, 238, 250, 262, 264, 266, 308, 314, 331, 336, 368, 369, 374, 377, 381, 397, 401, 403, 416, 427, 445, 460, 461, 728, 736, 749, 791, 808, 827, 847, 859, 862, 881, 921, 924, 3563, 3563], "ζ = 1/2*": [72, 76, 87, 94, 106, 110, 111, 122, 136, 142, 152, 156, 164, 184, 184, 190, 195, 199, 205, 220, 224, 233, 245, 253, 255, 288, 290, 333, 347, 352, 354, 358, 371, 377, 386, 395, 402, 410, 412, 416, 441, 444, 456, 728, 735, 766, 792, 797, 830, 850, 862, 863, 889, 921, 923, 3563, 3565], "ζ = 1": [38, 40, 71, 81, 89, 109, 117, 120, 136, 142, 148, 156, 166, 170, 173, 188, 194, 199, 212, 224, 228, 234, 245, 262, 264, 267, 308, 314, 338, 344, 360, 366, 367, 372, 377, 398, 401, 402, 416, 425, 431, 460, 469, 727, 736, 750, 755, 808, 810, 845, 851, 877, 921, 922, 935, 3563, 3588]}, "(0, 0, ζ)": {"ζ = 0": [0, 0, 0, 83, 102, 111, 112, 115, 124, 144, 156, 163, 166, 168, 178, 178, 197, 203, 204, 218, 230, 238, 250, 264, 266, 272, 308, 314, 334, 336, 365, 369, 372, 377, 392, 401, 401, 403, 416, 422, 427, 460, 461, 728, 749, 754, 790, 808, 812, 847, 850, 867, 881, 924, 931, 3563, 3564], "ζ = 1/4*": [36, 50, 79, 102, 108, 117, 119, 125, 135, 137, 146, 157, 163, 165, 185, 192, 193, 198, 204, 206, 227, 241, 247, 252, 256, 276, 292, 322, 326, 335, 353, 370, 370, 383, 386, 399, 407, 410, 418, 430, 437, 453, 463, 732, 750, 752, 789, 803, 826, 843, 851, 865, 875, 924, 937, 3562, 3564], "ζ = 1/2": [71, 74, 81, 110, 113, 117, 120, 129, 136, 150, 151, 159, 166, 168, 191, 192, 199, 200, 201, 208, 212, 225, 238, 246, 257, 272, 282, 324, 326, 327, 349, 372, 373, 376, 389, 400, 407, 413, 420, 431, 446, 455, 463, 737, 749, 755, 787, 803, 832, 840, 851, 864, 869, 925, 941, 3561, 3564]}}, "density_of_states": {"bin_width_cm-1": 200, "percent_of_modes": [31, 33, 12, 8, 13, 0, 0, 0, 0, 0, 0, 0, 0, 0, 0, 0, 0, 4]}, "mean_frequency_cm-1": 492, "mean_frequency_by_element_cm-1": {"K": 138, "Co": 200, "V": 413, "O": 426, "H": 1692}, "debye_temperature_of_the_mean_frequency_K": 943, "widest_gap_cm-1": 2616, "branch_groups": [{"branches": 43, "range_cm-1": [0, 469], "kinetic_energy_percent": {"O": 55, "Co": 21, "K": 14}}, {"branches": 12, "range_cm-1": [726, 941], "kinetic_energy_percent": {"O": 51, "H": 31, "V": 17}}, {"branches": 2, "range_cm-1": [3557, 3601], "kinetic_energy_percent": {"H": 94}}], "zero_point_energy_meV_per_atom": 91.4, "vibrational_free_energy_meV_per_atom": {"50 K": 91, "100 K": 90, "200 K": 80, "298 K": 64, "600 K": -20, "1000 K": -184}, "vibrational_entropy_J_per_K_mol_atoms": {"50 K": 1.2, "100 K": 4.9, "200 K": 12.8, "298 K": 19.3, "600 K": 33.4, "1000 K": 45.0}, "isochoric_heat_capacity_J_per_K_mol_atoms": {"50 K": 2.9, "100 K": 8.1, "200 K": 14.6, "298 K": 17.9, "600 K": 22.0, "1000 K": 23.4}, "isochoric_specific_heat_at_298_K_J_per_g_K": 0.657, "mean_on_site_force_constant_N_per_m": {"K": 50, "Co": 171, "V": 766, "O": 256, "H": 266}, "rms_displacement_along_one_axis_at_298_K_Å": {"K": 0.122, "Co": 0.084, "V": 0.077, "O": 0.098, "H": 0.149}, "rms_displacement_along_one_axis_at_0_K_Å": {"K": 0.06, "Co": 0.043, "V": 0.039, "O": 0.06, "H": 0.129}, "rms_displacement_by_axis_at_298_K_Å": {"K": {"a": 0.115, "b": 0.143, "c": 0.103}, "Co": {"a": 0.093, "b": 0.077, "c": 0.08}, "V": {"a": 0.08, "b": 0.078, "c": 0.073}, "O": {"a": 0.099, "b": 0.102, "c": 0.092}, "H": {"a": 0.118, "b": 0.169, "c": 0.157}}}, "structure": {"cell": {"a": 15.1, "b": 5.97, "c": 5.25, "beta": 104.72}, "sites": [["K", "4i", 0.2352, 0, 0.2949], ["Co", "2a", 0, 0, 0], ["Co", "4h", 0, 0.261, 0.5], ["V", "4i", 0.3818, 0, 0.9112], ["O", "4i", 0.0704, 0, 0.7158], ["O", "4i", 0.2665, 0, 0.8213], ["O", "4i", 0.4174, 0, 0.2534], ["O", "8j", 0.0823, 0.2613, 0.2222], ["H", "4i", 0.1369, 0, 0.7523]], "relaxed_in": "r²SCAN+U (U = 2.3 eV on Co and 1 eV on V)", "starting_structure": "a calculated one from the Open Quantum Materials Database"}, "ground_state": {"method": "r²SCAN+U", "program": "dft", "energy_above_hull_meV_per_atom": 0, "magnetic_order": "antiferromagnetic"}, "notes_on_the_results": {"notes": ["The zone's boundary is listed only where a wave doubles the cell. The softest mode there has 43% of its kinetic energy on Co, 31% on O and 19% on V, and moves the atoms mostly along c.", "The forces are those of its calculated antiferromagnetic order at 0 K.", "Its d or f orbitals are ordered, and how its modes split depends on which of their states the search found."]}, "run_times": {"this_property": ["r²SCAN+U single point, 279 runs (spin-polarised): from 44 s (38 atoms, 48 k-points) to 3.7 min (76 atoms, 24 k-points) on 16 vCPUs (AMD EPYC), summing to 10 h.", "PBEsol+U single point, 3 runs (38 atoms, spin-polarised): from 14 s (24 k-points) to 53 s (105 k-points) on 16 vCPUs (AMD EPYC), summing to 87 s.", "PBEsol+U search for the lowest filling of the orbitals (38 atoms, 8 k-points, spin-polarised, light settings): 12 min on 4 vCPUs (AMD EPYC).", "PBEsol+U relaxation (38 atoms, 24 k-points, spin-polarised, 7 steps): 27 s on 16 vCPUs (AMD EPYC).", "PBEsol+U single point with band energies, 3 runs (38 atoms, 105 k-points, spin-polarised): from 45 s (bands at 30 k-points) to 75 s (bands at 110 k-points) on 16 vCPUs (AMD EPYC), summing to 2.9 min.", "PBEsol+U DFPT permittivity and Born charges with their ground state (38 atoms, 40 k-points, 80-point k-mesh for the field's response in a reduced basis, spin-polarised): 9.8 min on 32 vCPUs (AMD EPYC).", "phonopy, phonon spectrum and thermal properties from given force constants (19 atoms): 9 s on 4 vCPUs (AMD EPYC).", "phonopy, phonon density of states from given force constants (19 atoms): 4 s on 4 vCPUs (AMD EPYC).", "phonopy, phonon dispersion from given force constants (19 atoms): 2 s on 4 vCPUs (AMD EPYC).", "Together these used 173 vCPU-hours."]}}